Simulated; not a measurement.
{"formula": "Sn3GeO8", "space_group": "Immm", "property": "effective masses", "method": {"name": "r²SCAN without spin–orbit coupling or phonons, as the bare bands' conductivity masses, averaged over each edge's carriers at 300 K", "program": "The DFT code and BoltzTraP2 26.3.1", "known_error": "In our tests against HSE06 with spin–orbit coupling, r²SCAN's mean masses were 8% off for the electrons of 12 semiconductors and 13% off for the holes of nine, which were mostly too light."}, "notes": ["A carrier's mass is the harmonic mean over directions.", "The distance to the next band is the least at one k-point, among the states within 0.1 eV of the edge.", "The remaining notes are on the crystal's structure and ground state.", "The gap of an oxide of Zn, Cd, In or tetravalent Sn in r²SCAN is often half the real one."], "values": {"electron_mass_mₑ": 0.23, "electron_masses_by_direction_mₑ": {"along a": 0.2, "along b": 0.24, "along c": 0.25}, "electron_density_of_states_mass_mₑ": 0.22, "effective_density_of_conduction_states_at_300_K_per_cm3": 2.7e+18, "conduction_bottom_at": "Γ", "distance_to_the_next_conduction_band_eV": 3.43, "hole_mass_mₑ": 1.6, "hole_masses_by_direction_mₑ": {"along b": 1.4, "along c": 1.4, "along a": 2.0}, "hole_density_of_states_mass_mₑ": 1.5, "effective_density_of_valence_states_at_300_K_per_cm3": 4.6e+19, "valence_top_at": "Γ", "distance_to_the_next_valence_band_eV": 0.61}, "structure": {"cell": {"a": 6.239, "b": 6.609, "c": 6.627}, "sites": [["Sn", "2a", 0, 0, 0], ["Sn", "4f", 0.2494, 0.5, 0], ["Ge", "2b", 0, 0.5, 0.5], ["O", "4g", 0, 0.3028, 0], ["O", "4h", 0, 0.2028, 0.5], ["O", "8m", 0.2675, 0, 0.1874]], "relaxed_in": "r²SCAN", "starting_structure": "an ordered model of a disordered alloy, made by putting other elements into a structure from the Materials Project or the Crystallography Open Database and relaxing it with the learned potential PET-OMat"}, "ground_state": {"method": "r²SCAN", "program": "dft", "energy_above_hull_meV_per_atom": 35, "magnetic_order": "none"}, "run_times": {"this_property": ["r²SCAN single point with band energies, 4 runs (12 atoms, 4×4×4 k-mesh): from 10 s (bands at 79 k-points) to 15 s (bands at 124 k-points) on 4 vCPUs (AMD EPYC), summing to 47 s.", "r²SCAN single point with band energies, 2 runs (12 atoms, 4×4×4 k-mesh, bands at 320 k-points): 6 to 7 s each on 16 vCPUs (AMD EPYC).", "BoltzTraP2, band interpolation and Boltzmann transport (12 atoms, 2 bands, 339 irreducible k-points): 18 s on 4 vCPUs (Intel Xeon).", "Together these used 7.8 vCPU-minutes."]}}